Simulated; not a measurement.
{"formula": "BaSr5Te6", "space_group": "C2/m", "property": "effective masses", "method": {"name": "r²SCAN+rVV10 without spin–orbit coupling or phonons, as the bare bands' conductivity masses, averaged over each edge's carriers at 300 K", "program": "The DFT code and BoltzTraP2 26.3.1", "known_error": "In our tests against HSE06 with spin–orbit coupling, r²SCAN's mean masses were 8% off for the electrons of 12 semiconductors and 13% off for the holes of nine, which were mostly too light."}, "notes": ["A carrier's mass is the harmonic mean over directions.", "The distance to the next band is the least at one k-point, among the states within 0.1 eV of the edge.", "Spin–orbit coupling on its heavy atoms can change the masses markedly.", "Coordinates of k are in the reciprocal axes of the conventional cell.", "The remaining notes are on the crystal's structure and ground state.", "The gap in r²SCAN+rVV10 is typically 20 to 30% too narrow, by our tests.", "With spin–orbit coupling a gap in r²SCAN+rVV10 is usually too narrow, so it needn't be nearer the real one than the gap without."], "values": {"electron_mass_mₑ": 0.37, "electron_masses_by_direction_mₑ": {"along [10−1]": 0.36, "along [101]": 0.37, "along b": 0.37}, "electron_density_of_states_mass_mₑ": 0.92, "effective_density_of_conduction_states_at_300_K_per_cm3": 2.2e+19, "conduction_bottom_at": "zone-boundary point k = (0.5, 0.5, −0.5)", "distance_to_the_next_conduction_band_eV": 0.42, "hole_mass_mₑ": 0.67, "hole_masses_by_direction_mₑ": {"along b": 0.66, "at 5° from [101]": 0.67, "at 5° from [10−1]": 0.68}, "hole_density_of_states_mass_mₑ": 1.3, "effective_density_of_valence_states_at_300_K_per_cm3": 3.6e+19, "valence_top_at": "Γ", "distance_to_the_next_valence_band_eV": 0.0}, "structure": {"cell": {"a": 8.24, "b": 14.271, "c": 8.238, "beta": 109.49}, "sites": [["Ba", "2a", 0, 0, 0], ["Sr", "2d", 0, 0.5, 0.5], ["Sr", "4g", 0, 0.3328, 0], ["Sr", "4h", 0, 0.1651, 0.5], ["Te", "4i", 0.2562, 0, 0.746], ["Te", "8j", 0.2446, 0.3296, 0.7455]], "relaxed_in": "r²SCAN+rVV10", "starting_structure": "a calculated one from the Alexandria database"}, "ground_state": {"method": "r²SCAN+rVV10", "program": "dft", "energy_above_hull_meV_per_atom": 7, "magnetic_order": "none"}, "notes_on_the_results": {"notes": ["Three bands meet at the valence top."]}, "run_times": {"this_property": ["r²SCAN+rVV10 single point with band energies, 6 runs (12 atoms, 3×3×3 k-mesh): from 13 s (bands at 39 k-points) to 28 s (bands at 320 k-points) on 16 vCPUs (AMD EPYC), summing to 2.1 min.", "BoltzTraP2, band interpolation and Boltzmann transport (12 atoms, 5 bands, 780 irreducible k-points): 41 s on 4 vCPUs (AMD EPYC).", "Together these used 36 vCPU-minutes."]}}